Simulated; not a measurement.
{"formula": "BaV(BF4)F6", "space_group": "Pnma", "property": "band gap under pressure", "method": {"name": "r²SCAN, from cells of slightly less and more volume with the shape and atoms relaxed, at 0 K", "program": "dft", "known_error": "In our tests of r²SCAN on nine mostly stiff crystals without moments, the gap's dE/d ln V was on average 1.0 eV from the measured one and its dE/dP 7 meV per GPa, though a soft crystal's error per GPa can be many times that."}, "notes": ["The remaining notes are on the crystal's structure and ground state.", "The gap of a halide in r²SCAN is typically 25 to 35% too narrow, by our tests."], "caution": "Some of these results are doubtful; see the notes after them.", "structure": {"cell": {"a": 10.5, "b": 6.451, "c": 11.909}, "sites": [["Ba", "4c", 0.2372, 0.25, 0.1057], ["V", "4c", 0.4848, 0.25, 0.7953], ["B", "4c", 0.3575, 0.25, 0.4266], ["F", "4c", 0.0839, 0.25, 0.822], ["F", "4c", 0.3241, 0.25, 0.3128], ["F", "4c", 0.3871, 0.25, 0.9193], ["F", "4c", 0.4903, 0.25, 0.4361], ["F", "8d", 0.0804, 0.0528, 0.6408], ["F", "8d", 0.1145, 0.5549, 0.2348], ["F", "8d", 0.1924, 0.5737, 0.9785]], "relaxed_in": "r²SCAN", "starting_structure": "a guess, made by putting other elements into another crystal's structure, and relaxing or resizing it with learned potentials"}, "values": {"gap_slope_with_pressure_meV_per_GPa": null, "gap_slope_with_log_volume_eV": null, "least_direct_gap_slope_with_log_volume_eV": null, "hydrostatic_bulk_modulus_GPa": null}, "ground_state": {"method": "r²SCAN", "program": "dft", "energy_above_hull_meV_per_atom": 0, "band_gap_eV": 3.3, "magnetic_order": "none"}, "notes_on_the_results": {"notes": ["Under pressure the structure rearranges, with atoms moving by up to 0.14 Å, so the numbers that follow may be far off, and don't count as results. With 2% less and more volume (steps of 0.02 in ln V), and the shape and atoms relaxed, the pressure changes by +0.39 and −0.54 GPa, which is a bulk modulus of 23.3 GPa. Each 1% of volume changes a by 0.53%, b by 0.06% and c by 0.41%. The r²SCAN gap changes by +8 meV when squeezed and by −12 meV when stretched, so dE/d ln V is −0.49 eV and dE/dP is 20.8 meV per GPa. The gap stays direct, so the least direct gap has nearly the same slope.", "Its elastic constants didn't settle whether the structure is mechanically stable, and these results are for it with its symmetry kept."]}, "run_times": {"this_property": ["r²SCAN relaxation in a fixed cell, 8 runs (52 atoms, 54 k-points): from 26 s (2 steps) to 1.9 min (6 steps) on 16 vCPUs (Intel Xeon), summing to 12 min.", "r²SCAN single point with band energies, 3 runs (52 atoms, 12 k-points, bands at 19 k-points): 19 to 22 s each on 16 vCPUs (Intel Xeon), summing to 61 s.", "Together these used 3.3 vCPU-hours."]}}